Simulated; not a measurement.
{"material": "amorphous Sc₀.₇Sn₀.₃O₁.₄₁N₀.₁₆ on 4H-SiC", "family": "amorphous insulators on GaN and silicon carbide", "design": {"channel": "4H-SiC", "host": "Sc", "guest": "Sn", "share": 0.3, "nitrogen": 0.1}, "what": "one cell of amorphous Sc₀.₇Sn₀.₃O₁.₄₁N₀.₁₆", "formula": "Sc28Sn12N6O57", "method": "Quenched from the melt with the learned potential PET-MAD, which also gave the vibrations, and relaxed with its cell in r²SCAN (our DFT code). The gap with vibrations is from one snapshot, so its difference from the gap at rest is noisy. A gap is at Γ. It passes over one filled level for every 20 anions, and up to as many empty ones that are spread over fewer than ten atoms. The optical permittivity is from r²SCAN in VASP.", "check_against_measurements": {"summary": "Barriers for holes were compared with 18 photoemission values from three groups, mostly of simple oxides on GaN. A change of insulator within one group's values was 0.63 eV off, against 1.03 eV for predicting no change, but among the metal oxides alone it was hardly better than predicting no change. Barriers for electrons failed the same check (1.6 eV off, no better than no change), and oxynitrides, the interface's own dipole and the other properties are unchecked.", "properties": {"barrier for holes": {"bar": "missed, with an error in a change of 0.63 eV, where 0.5 was allowed and predicting no change gives 1.03", "least_change_taken_as_resolved": "0.65 eV"}}, "failed": {"barrier for electrons": "an error in a change of 1.63 eV, against a bar of 0.50 and 1.60 for predicting no change"}}, "known_limit": "Against 12 measured cases on GaN and SiC, ten of this method's conduction edges were within about 0.8 eV, as often high as low. MgO's was about 3 eV too low, and that of an oxide of Al and Ti 1.5 eV too high. So a change in the barrier for electrons between insulators was no better than predicting none.", "caveats": ["By our own rule, a cell is partly crystallised if its cations' strongest Bragg peak is over half a perfect crystal's. Glassy ones have 0.15 to 0.4 of it, and some lie between.", "The hybrid's gaps of these glasses can miss those of real films by about 2 eV either way. Silica's is 9.9 eV against a measured 8.9 (Afanas'ev and Stesmans, 2000), and MgO's barriers on GaN are 2.3 eV for holes and 0.1 for electrons, against a measured 1.2 and 2.8 (Supardan and colleagues, 2019)."], "quench_ps": 13.8, "partly_crystallised": false, "gap_ev": {"r2scan": 2.435, "hse06": 3.245, "dielectric_dependent_pbe0": 3.869, "dielectric_dependent_pbe0_with_vibrations": 3.591}, "cations": {"Sc": {"anions_around": 5.75, "median_bond_angstrom": 2.119}, "Sn": {"anions_around": 5.0, "median_bond_angstrom": 2.052}}, "largest_force_left_ev_angstrom": 0.022, "structure_from_learned_potential": {"lattice_angstrom": [[11.228, 0.0, 0.0], [0.0, 11.228, 0.0], [0.0, 0.0, 11.228]], "sites_fractional": [["O", 0.0072, 0.1001, 0.3919], ["O", 0.353, 0.8774, 0.45], ["Sn", 0.38, 0.2493, 0.5075], ["O", 0.8027, 0.6245, 0.2357], ["Sc", 0.5367, 0.5545, 0.7594], ["Sn", 0.0959, 0.3307, 0.5494], ["N", 0.4297, 0.6149, 0.6173], ["Sc", 0.3522, 0.394, 0.9057], ["O", 0.6528, 0.6198, 0.8969], ["O", 0.5846, 0.4744, 0.2197], ["Sc", 0.3312, 0.717, 0.8803], ["O", 0.6314, 0.953, 0.0366], ["Sn", 0.3577, 0.4967, 0.3638], ["O", 0.4751, 0.8234, 0.9242], ["O", 0.0362, 0.8989, 0.6913], ["Sc", 0.5557, 0.8685, 0.7414], ["Sc", 0.2318, 0.1968, 0.7717], ["Sc", 0.0804, 0.4905, 0.8287], ["O", 0.0634, 0.8802, 0.4506], ["Sc", 0.6562, 0.3536, 0.3476], ["O", 0.8489, 0.8685, 0.2799], ["Sn", 0.0041, 0.954, 0.2892], ["Sn", 0.4299, 0.2628, 0.1961], ["Sc", 0.7147, 0.0343, 0.888], ["O", 0.7135, 0.8547, 0.8264], ["O", 0.4974, 0.3844, 0.791], ["O", 0.1817, 0.4459, 0.981], ["O", 0.9223, 0.3876, 0.7955], ["N", 0.3164, 0.8691, 0.2111], ["N", 0.2732, 0.4104, 0.5048], ["Sn", 0.7998, 0.5069, 0.8518], ["N", 0.0869, 0.0234, 0.1396], ["O", 0.8171, 0.7692, 0.0213], ["Sc", 0.9173, 0.7245, 0.1597], ["N", 0.5914, 0.9608, 0.3213], ["O", 0.7094, 0.5169, 0.6918], ["O", 0.3734, 0.1874, 0.8773], ["O", 0.4606, 0.6492, 0.3546], ["O", 0.9924, 0.3552, 0.408], ["O", 0.2636, 0.9252, 0.9201], ["Sn", 0.9571, 0.0975, 0.0496], ["Sc", 0.6444, 0.0569, 0.178], ["Sc", 0.7248, 0.8903, 0.4201], ["Sc", 0.0255, 0.7439, 0.573], ["O", 0.3658, 0.1566, 0.3492], ["O", 0.0877, 0.1359, 0.8497], ["O", 0.1877, 0.685, 0.519], ["Sn", 0.4132, 0.9837, 0.3096], ["O", 0.9007, 0.2478, 0.9838], ["Sc", 0.6413, 0.6218, 0.2976], ["Sc", 0.4827, 0.7683, 0.5112], ["O", 0.2247, 0.3691, 0.772], ["O", 0.2527, 0.6212, 0.2784], ["O", 0.0156, 0.5549, 0.1833], ["O", 0.4749, 0.3558, 0.3853], ["O", 0.7315, 0.2193, 0.4465], ["O", 0.2598, 0.6852, 0.0542], ["O", 0.455, 0.3612, 0.0483], ["Sc", 0.5668, 0.5083, 0.0431], ["Sc", 0.992, 0.0275, 0.5591], ["O", 0.8179, 0.3546, 0.2478], ["O", 0.8219, 0.9982, 0.5281], ["O", 0.9923, 0.2008, 0.6282], ["Sc", 0.3924, 0.7149, 0.1806], ["O", 0.6681, 0.7223, 0.4656], ["O", 0.8262, 0.118, 0.1811], ["Sn", 0.6427, 0.7798, 0.9891], ["O", 0.9322, 0.6289, 0.4605], ["Sc", 0.8942, 0.7832, 0.8547], ["Sn", 0.1811, 0.5315, 0.1331], ["O", 0.6089, 0.2338, 0.2137], ["Sn", 0.252, 0.5567, 0.6271], ["O", 0.7282, 0.4987, 0.4259], ["O", 0.5364, 0.0296, 0.8168], ["O", 0.5663, 0.6865, 0.1258], ["O", 0.0781, 0.4889, 0.638], ["Sc", 0.1757, 0.8623, 0.0836], ["O", 0.2007, 0.6317, 0.7842], ["O", 0.5932, 0.9226, 0.5766], ["Sc", 0.9156, 0.212, 0.796], ["O", 0.8734, 0.7145, 0.6755], ["Sc", 0.7517, 0.2836, 0.0841], ["O", 0.7373, 0.1565, 0.7402], ["O", 0.7218, 0.4291, 0.9906], ["O", 0.8969, 0.014, 0.898], ["O", 0.5106, 0.1927, 0.6122], ["O", 0.6499, 0.1825, 0.9679], ["Sc", 0.548, 0.2166, 0.8068], ["Sc", 0.9067, 0.5012, 0.3222], ["Sc", 0.4272, 0.0085, 0.9628], ["Sc", 0.0956, 0.955, 0.847], ["O", 0.0442, 0.825, 0.9529], ["Sc", 0.21, 0.7872, 0.3718], ["O", 0.2273, 0.1881, 0.5876], ["O", 0.2948, 0.3999, 0.2214], ["O", 0.9423, 0.606, 0.8848], ["O", 0.4385, 0.0891, 0.1335], ["Sn", 0.7822, 0.6125, 0.5574], ["Sc", 0.8808, 0.218, 0.3501], ["O", 0.0789, 0.7931, 0.228], ["Sc", 0.6748, 0.1045, 0.5767], ["N", 0.4507, 0.7213, 0.6981], ["O", 0.4244, 0.5647, 0.9158]]}, "structure_after_r2scan": {"lattice_angstrom": [[11.251, -0.048, -0.056], [-0.048, 11.492, -0.035], [-0.056, -0.035, 10.98]], "sites_fractional": [["O", 0.0069, 0.1018, 0.3904], ["O", 0.359, 0.8671, 0.4595], ["Sn", 0.397, 0.2593, 0.5192], ["O", 0.8053, 0.6198, 0.2332], ["Sc", 0.5265, 0.5468, 0.7545], ["Sn", 0.1096, 0.3258, 0.538], ["N", 0.4234, 0.6195, 0.615], ["Sc", 0.3336, 0.4081, 0.9087], ["O", 0.6443, 0.616, 0.9017], ["O", 0.5882, 0.4674, 0.2223], ["Sc", 0.3301, 0.7156, 0.8738], ["O", 0.6382, 0.9467, 0.037], ["Sn", 0.3779, 0.486, 0.3398], ["O", 0.4718, 0.8226, 0.9241], ["O", 0.0311, 0.9048, 0.6919], ["Sc", 0.5503, 0.8699, 0.7405], ["Sc", 0.2149, 0.1906, 0.7769], ["Sc", 0.0746, 0.4916, 0.8261], ["O", 0.0633, 0.8893, 0.451], ["Sc", 0.6579, 0.3484, 0.3505], ["O", 0.8519, 0.8653, 0.2841], ["Sn", 0.0026, 0.9566, 0.2869], ["Sn", 0.4244, 0.2491, 0.1754], ["Sc", 0.7145, 0.0313, 0.8848], ["O", 0.7066, 0.8496, 0.8255], ["O", 0.4588, 0.384, 0.7681], ["O", 0.1699, 0.4641, 0.9884], ["O", 0.9114, 0.3959, 0.7915], ["N", 0.32, 0.868, 0.2201], ["N", 0.2745, 0.4132, 0.4826], ["Sn", 0.7924, 0.5121, 0.8569], ["N", 0.0852, 0.0238, 0.1371], ["O", 0.8117, 0.7615, 0.0246], ["Sc", 0.9179, 0.7255, 0.1638], ["N", 0.5963, 0.9537, 0.3196], ["O", 0.7034, 0.5211, 0.6922], ["O", 0.3606, 0.1646, 0.8762], ["O", 0.4676, 0.643, 0.3552], ["O", 0.9962, 0.3508, 0.4024], ["O", 0.2589, 0.9246, 0.9189], ["Sn", 0.9595, 0.1, 0.0426], ["Sc", 0.6416, 0.0558, 0.176], ["Sc", 0.7254, 0.8865, 0.425], ["Sc", 0.0174, 0.7578, 0.5717], ["O", 0.3935, 0.1448, 0.3783], ["O", 0.0733, 0.1283, 0.867], ["O", 0.1766, 0.7, 0.5318], ["Sn", 0.4193, 0.9798, 0.324], ["O", 0.8927, 0.2434, 0.9783], ["Sc", 0.647, 0.6144, 0.2982], ["Sc", 0.4886, 0.7594, 0.5087], ["O", 0.1971, 0.3531, 0.7958], ["O", 0.2455, 0.6275, 0.2987], ["O", 0.0173, 0.565, 0.1856], ["O", 0.4972, 0.3778, 0.4274], ["O", 0.7367, 0.2165, 0.4475], ["O", 0.2585, 0.7034, 0.0509], ["O", 0.4695, 0.3412, 0.0085], ["Sc", 0.5512, 0.5032, 0.0463], ["Sc", 0.99, 0.0316, 0.5605], ["O", 0.8186, 0.3538, 0.244], ["O", 0.8225, 0.9991, 0.527], ["O", 0.0134, 0.2011, 0.6325], ["Sc", 0.3953, 0.7098, 0.187], ["O", 0.6729, 0.7167, 0.4667], ["O", 0.8272, 0.119, 0.1789], ["Sn", 0.6386, 0.7767, 0.9906], ["O", 0.9356, 0.629, 0.462], ["Sc", 0.8886, 0.7839, 0.8607], ["Sn", 0.1824, 0.5635, 0.1327], ["O", 0.6074, 0.2324, 0.2116], ["Sn", 0.2459, 0.5598, 0.6075], ["O", 0.7392, 0.4946, 0.425], ["O", 0.538, 0.0299, 0.8138], ["O", 0.5664, 0.6849, 0.1303], ["O", 0.0851, 0.4754, 0.6312], ["Sc", 0.1819, 0.8682, 0.0878], ["O", 0.2063, 0.6169, 0.7799], ["O", 0.5978, 0.9175, 0.5756], ["Sc", 0.915, 0.2248, 0.7906], ["O", 0.8702, 0.7185, 0.6761], ["Sc", 0.7447, 0.282, 0.0815], ["O", 0.7598, 0.1459, 0.7386], ["O", 0.7067, 0.42, 0.9803], ["O", 0.8921, 0.9915, 0.911], ["O", 0.5221, 0.1939, 0.6276], ["O", 0.647, 0.1724, 0.9695], ["Sc", 0.5241, 0.2242, 0.8289], ["Sc", 0.9091, 0.4987, 0.3207], ["Sc", 0.4232, 0.0024, 0.9589], ["Sc", 0.0869, 0.9504, 0.8548], ["O", 0.0442, 0.8163, 0.9556], ["Sc", 0.2094, 0.79, 0.3753], ["O", 0.2409, 0.2026, 0.5906], ["O", 0.3635, 0.5132, 0.1552], ["O", 0.9367, 0.6069, 0.8858], ["O", 0.4464, 0.0743, 0.1301], ["Sn", 0.7864, 0.6087, 0.5586], ["Sc", 0.8818, 0.2174, 0.3435], ["O", 0.0809, 0.7988, 0.2285], ["Sc", 0.677, 0.1054, 0.5804], ["N", 0.4474, 0.7168, 0.6985], ["O", 0.4188, 0.5656, 0.914]]}, "run_times": ["r²SCAN and HSE06 on the channel's crystal in our DFT code (8 atoms): 8 s on 16 vCPUs (Intel Xeon).", "melt, quench and vibrations of the glass with PET-MAD, 6 runs (103 atoms): 1,236 to 3,499 s each on 4 vCPUs (AMD EPYC, Intel Xeon).", "r²SCAN relaxation of the glass in our DFT code, 6 runs (103 atoms): 141 to 902 s each on 16 vCPUs (AMD EPYC, Intel Xeon).", "levels of the glass in our DFT code, once with HSE06 and twice with dielectric-dependent PBE0, 6 runs (103 atoms): 292 to 436 s each on 16 vCPUs (AMD EPYC, Intel Xeon).", "melt and quench of the insulator on the channel with PET-MAD, 10 runs (282 atoms): 627 to 1,756 s each on 16 vCPUs (AMD EPYC, Intel Xeon).", "r²SCAN relaxation of the stack in our DFT code, 10 runs (378 atoms): 226 to 593 s each on 16 vCPUs (AMD EPYC, Intel Xeon)."]}